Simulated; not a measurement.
{"formula": "MgCr4Se8", "space_group": "F-43m", "property": "plasma frequency and Fermi velocity", "method": {"name": "r²SCAN", "program": "The DFT code and BoltzTraP2 26.3.1", "known_error": "In our tests on 28 metals, its plasma frequencies missed the measured ones by 13% in the median and were mostly too high, most of all in the magnets Fe and FeSn, at 1.7 and 2.6 times the measured."}, "notes": ["BoltzTraP2 interpolated the bands from 73 irreducible k-points. The sums over the Fermi surface are at 300 K, without spin–orbit coupling. The plasma frequency is Drude's, unscreened. All electrons are taken to have one mean free path λ, which isn't calculated. Correlations that make electrons heavier are left out.", "These are the figures of the magnetic order that is given, and can change much with that order.", "The remaining notes are on the crystal's structure and ground state.", "Without a U, r²SCAN can turn an insulating sulfide or selenide with moments into a metal, as r²SCAN did GaV₄S₈ in our tests, though most such metals had no gap in HSE06 either.", "r²SCAN can give a metal moments that are too large, or that the real one lacks, and can choose the wrong order."], "caution": "Some of these results are doubtful; see the notes after them.", "structure": {"cell": {"a": 10.46}, "sites": [["Mg", "4a", 0, 0, 0], ["Cr", "16e", 0.3815, 0.3815, 0.3815], ["Se", "16e", 0.1378, 0.1378, 0.1378], ["Se", "16e", 0.6205, 0.6205, 0.6205]], "relaxed_in": "r²SCAN", "starting_structure": "a calculated one from the Alexandria database"}, "values": {"plasma_frequency_eV": 0.68, "rms_fermi_velocity_1e5_m_per_s": 1.75, "resistivity_times_mean_free_path_1e-16_ohm_m2": 262, "spin_polarisation_of_current_percent": 86}, "ground_state": {"method": "r²SCAN", "program": "dft", "energy_above_hull_meV_per_atom": 46, "magnetic_order": "ferromagnetic"}, "notes_on_the_results": {"notes": ["The mean plasma frequency is 0.65 eV for the majority spin and 0.18 eV for the minority spin, which add in squares. In these sums the two spins have 0.11 and 0.01 states per eV and atom, with root-mean-square velocities of 1.79 and 1.35 × 10⁵ m/s. With one relaxation time, the current's spin polarisation is 86%, in favour of the majority spin.", "In this method it has few carriers, whose number rests on a slight overlap of the bands, so these figures are only rough."]}, "run_times": {"this_property": ["r²SCAN single point with band energies, 5 runs (13 atoms, 7×7×7 k-mesh, spin-polarised): from 20 s (bands at 20 k-points) to 87 s (bands at 320 k-points) on 16 vCPUs (AMD EPYC), summing to 4.2 min.", "BoltzTraP2, band interpolation and Boltzmann transport, 3 runs (13 atoms, 8 bands): from 5 s (20 irreducible k-points) to 5 s (73 irreducible k-points) on 4 vCPUs (AMD EPYC), summing to 15 s.", "Together these used 68 vCPU-minutes."]}}